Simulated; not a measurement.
{"formula": "K3NaCr2Br9", "space_group": "P-3m1", "property": "magnetic ground state among collinear orders", "method": {"name": "r²SCAN+U+rVV10 (U = 1 eV on Cr)", "program": "dft", "known_error": "On oxides and halides with a U in our tests, it told rightly whether a magnet has a net moment or is an antiferromagnet in 158 of 184, missed measured ordered moments by 0.3 μB on average, and gave an order to 10 of 11 that really have none. Its competing phases and elements may have used any of our builds. Put on one zero, their energies agreed within 0.13 meV per atom in nine of ten, but about one magnetic run in fifty ended in another state."}, "notes": ["The moments are spins alone, and a site's is that within a sphere whose radius is about 0.4 of its atom's shortest bond.", "A label such as Br1 counts that element's sites, in the structure's order.", "In our tests on five chlorides and bromides, the gap in r²SCAN with a U was up to 1.5 eV too narrow."], "caution": "Some of these results are doubtful; see the notes after them.", "values": {"magnetic_order": "ferromagnetic", "kind_of_order_is_decided_in_this_method": false, "net_moment_μB_per_formula_unit": 7.0, "magnetisation_T": 0.19, "site_moments_μB": {"Cr": 3.25, "Br1": [-0.02, -0.05], "Br2": -0.02}, "list_of_orders": [{"order": "spins opposed in all of the Cr–Cr pairs at 5.20 Å, none at 5.27 Å and all at 7.51 Å", "energy_meV_per_magnetic_atom": -1.5}, {"order": "parallel spins", "energy_meV_per_magnetic_atom": 0}, {"order": "spins opposed in none of the Cr–Cr pairs at 5.20 Å, none at 5.27 Å and all at 7.51 Å", "energy_meV_per_magnetic_atom": 3.8}, {"order": "spins opposed in all of the Cr–Cr pairs at 5.20 Å, none at 5.27 Å and none at 7.51 Å", "energy_meV_per_magnetic_atom": 5.5}, {"order": "spins opposed in all of the Cr–Cr pairs at 5.20 Å, all at 5.27 Å and none at 7.51 Å", "energy_meV_per_magnetic_atom": 151}]}, "structure": {"cell": {"a": 7.432, "c": 9.195}, "sites": [["K", "1a", 0, 0, 0], ["K", "2d", "1/3", "2/3", 0.344], ["Na", "1b", 0, 0, 0.5], ["Cr", "2d", "1/3", "2/3", 0.8358], ["Br", "3e", 0.5, 0, 0], ["Br", "6i", 0.1724, 0.8276, 0.6813]], "relaxed_in": "r²SCAN+U+rVV10 (U = 1 eV on Cr)", "starting_structure": "a calculated one from the Alexandria database"}, "ground_state": {"method": "r²SCAN+U+rVV10", "program": "dft", "energy_above_hull_meV_per_atom": 55}, "notes_on_the_results": {"notes": ["By their coarse meshes of k-points, the list's energies can be several meV off.", "The magnetic order is undecided, since an order that lay near or below parallel spins in rougher runs has no final run on this structure. The values are for the lowest that has one. The pairs that Br bridges at over 140° are Cr–Br–Cr at 5.25 Å (180°).", "This is the lowest state found from 11 collinear starts. The list's distances and energies, per Cr, are from rougher runs with fewer k-points, on the structure to which parallel spins first relaxed. With the two compared states relaxed and with the full k-points, the best other state (spins opposed in none of the pairs at 5.20 Å, half at 5.27 Å and half at 7.51 Å) lies 2.4 meV per Cr higher. The list leaves out further states, from +11.0 up.", "Parallel spins gain 6.5 meV per Cr by a distortion that changes the crystal's symmetry, to which an opposed order led.", "A distortion to a lower symmetry strains the crystal by up to 1.1% and shifts atoms by up to 0.06 Å, which is averaged out in the structure that is given. Before that averaging, Cr has 6 Br at 2.48 to 2.64 Å.", "Another order, which lay 1.5 meV per Cr below parallel spins in the rougher runs, has no final run on this state's structure. So their lead may be smaller.", "The electrons with a U may settle in several states, and this is the lowest that a search found in this cell. A run that starts from free atoms' orbitals, with high parallel spins, ends instead in a metal. That lies 3 meV per atom above the lowest state that a search of the orbitals finds, with both on a starting guess that a learned potential had relaxed and DFT hadn't."]}}